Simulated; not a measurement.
{"formula": "RuAu5Zn6", "space_group": "Cmmm", "property": "Mössbauer parameters", "of": {"nucleus": "99Ru"}, "method": {"name": "r²SCAN", "program": "dft", "known_error": "In our tests its isomer shifts missed 11 measured ones by 0.06 mm/s on average, of a range of 1.9."}, "notes": ["The parameters are for atoms at rest. Velocities are for the γ ray of 89.4 keV. The coupling is eQVzz, for the excited level's tabulated quadrupole moment Q of +231 mb (Stone, IAEA, INDC(NDS)-0833, 2021).", "The isomer shift is against Ru metal, from the density at the nucleus by a straight line that is fitted to the measured shifts of 11 sites. Four of those are complex ions, which we calculated in salts of our own choice. We haven't compared this nucleus's calculated couplings with measured ones.", "Spin–orbit coupling is left out, which can move the gradients at and beside Au. In our tests it moved some heavy elements' by next to nothing, and Bi's in Bi₂Se₃ by over half.", "Where the asymmetry is near 1, the signs and Vzz's axis say little."], "structure": {"cell": {"a": 4.085, "b": 12.354, "c": 7.236}, "sites": [["Ru", "2a", 0, 0, 0], ["Au", "2d", 0, 0, 0.5], ["Au", "4i", 0, 0.3322, 0], ["Au", "4j", 0, 0.3298, 0.5], ["Zn", "4l", 0, 0.5, 0.2389], ["Zn", "8n", 0, 0.1592, 0.2436]], "relaxed_in": "r²SCAN", "starting_structure": "a calculated one from the Alexandria database"}, "values": {"sites": {"Ru": {"isomer_shift_mm_per_s": -0.71, "quadrupole_coupling_mm_per_s": 0.26, "Vzz_1e21_V_per_m2": 3.36, "asymmetry": 0.84, "Vzz_axis": "along c"}}}, "ground_state": {"method": "r²SCAN", "program": "dft", "energy_above_hull_meV_per_atom": 38, "magnetic_order": "none"}, "notes_on_the_results": {"notes": ["By Löwdin's projections, Ru's d orbitals hold 8.02 electrons, and dxy + dx²−y² − (dxz + dyz)/2 − dz² is −0.02, with z along the axis of Vzz. These counts move charge from anions to cations, so they compare only between sites with like neighbours, and to about 0.03 electron. A positive imbalance makes Vzz more positive, but uneven p orbitals, which aren't counted, often outweigh it."]}, "run_times": {"this_property": ["r²SCAN single point with electric field gradients (12 atoms, 1,120 k-points): 21 s on 16 vCPUs (AMD EPYC).", "r²SCAN single point with electric field gradients (12 atoms, 480 k-points): 38 s on 4 vCPUs (AMD EPYC).", "r²SCAN single point (12 atoms, 480 k-points): 72 s on 4 vCPUs (Intel Xeon).", "Together these used 13 vCPU-minutes."]}}